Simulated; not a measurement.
{"formula": "Na2HfTeO6", "space_group": "R-3", "property": "band gap", "method": {"name": "HSE06, without phonons or spin–orbit coupling, but for the values that name the coupling", "program": "dft", "known_error": "In our tests on crystals other than halides to which it gave 4 to 6 eV, HSE06 missed 14 measured band gaps by 0.4 eV on average, nearly always too narrow, and 28 edges of absorption by as much, either way."}, "notes": ["The change that spin–orbit coupling makes to the gap is from HSE06 made self-consistent with it.", "Coordinates of k are in the reciprocal axes of the conventional cell."], "structure": {"cell": {"a": 5.504, "c": 13.571}, "sites": [["Na", "6c", 0, 0, 0.252], ["Hf", "3a", 0, 0, 0], ["Te", "3b", 0, 0, 0.5], ["O", "18f", 0.0146, 0.436, 0.2475]], "relaxed_in": "r²SCAN", "starting_structure": "a calculated one, made by putting other elements into a structure from the Materials Project or the Crystallography Open Database and relaxing it with the learned potential PET-OMat"}, "values": {"band_gap_eV": 4.86, "gap_type": "indirect", "valence_top_at": "Γ", "conduction_bottom_at": "zone-boundary point k = (0, 0.5, 1)", "least_direct_gap_eV": 4.98, "least_direct_gap_at": "zone-boundary point k = (0, 0.5, 1)", "band_gap_with_spin_orbit_eV": 4.86, "least_direct_gap_with_spin_orbit_eV": 4.98}, "ground_state": {"method": "r²SCAN", "program": "dft", "energy_above_hull_meV_per_atom": 0, "band_gap_eV": 3.72, "band_gap_with_spin_orbit_eV": 3.73, "magnetic_order": "none"}, "run_times": {"this_property": ["HSE06 single point with band energies, 2 runs (10 atoms): 7 s (3×3×3 k-mesh, bands at 1 k-point) and 11 s (50 k-points, bands at 2 k-points) on 16 vCPUs (AMD EPYC).", "HSE06+SOC single point with band energies (10 atoms, 3×3×3 k-mesh, bands at 1 k-point): 42 s on 16 vCPUs (AMD EPYC).", "Together these used 16 vCPU-minutes."]}}